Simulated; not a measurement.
{"formula": "CuNbS3", "space_group": "Pnma", "property": "refractive index and optical absorption", "method": {"name": "r²SCAN by independent particles, moved to HSE06's gap, without excitons, local fields, phonons or spin–orbit coupling", "program": "dft", "known_error": "In our tests on 54 crystals with direct gaps over 1.2 eV, it missed the refractive index measured below the gap by 3% on average, while Abbe numbers were about a quarter too high, and absorption near the edge was often only half the measured."}, "notes": ["The onsets share the error of HSE06's gap. In our tests on nine compounds of Cu with an early transition metal, HSE06 was usually too wide, by 0.3 eV on average, and in two such oxides of Ag it was within 0.25.", "Coordinates of k are in the reciprocal axes of the conventional cell.", "The remaining notes are on the crystal's structure and ground state.", "r²SCAN puts Cu's and Ag's filled d levels too high, so such a compound's gap is typically 0.6 to 1.1 eV too narrow, and can close."], "caution": "Some of these results are doubtful; see the notes after them.", "values": {"refractive_index_at_long_wavelengths": 3.43, "electronic_permittivity": 11.8, "refractive_index_at_589_nm": 3.49, "refractive_index_at_589_nm_by_polarisation": {"along a": 3.04, "along b": 3.77, "along c": 3.67}, "birefringence_at_long_wavelengths": 0.624, "birefringence_at_589_nm": 0.726, "abbe_number": null, "onset_of_direct_absorption_at_1_per_μm_eV": 1.04, "onset_above_band_gap_eV": 0.03, "onset_of_direct_absorption_at_10_per_μm_eV": 1.27, "direct_absorption_at_589_nm_per_μm": 18, "efficiency_of_an_ideal_solar_cell_0.5_μm_thick_by_direct_absorption_percent": 30.5}, "structure": {"cell": {"a": 9.542, "b": 3.512, "c": 11.926}, "sites": [["Cu", "4c", 0.2287, 0.25, 0.2132], ["Nb", "4c", 0.3944, 0.25, 0.8657], ["S", "4c", 0.277, 0.25, 0.3988], ["S", "4c", 0.4182, 0.25, 0.0986], ["S", "4c", 0.4157, 0.25, 0.6748]], "relaxed_in": "r²SCAN", "starting_structure": "a calculated one from the Open Quantum Materials Database"}, "ground_state": {"method": "r²SCAN", "program": "dft", "energy_above_hull_meV_per_atom": 0, "magnetic_order": "none"}, "notes_on_the_results": {"notes": ["Every transition is moved up by 0.49 eV, which makes the least direct gap 1.03 eV, as in HSE06. That is also its band gap, to within 0.02 eV.", "The transition across r²SCAN's least direct gap, at a point near k = (0, 0.07, 0), is weak: its Kane energy 2|p|²/m is 0.02 eV, as a mean over polarisations (0.00 along a, 0.06 along b and 0.00 along c). The first transition at that point whose mean Kane energy is 1 eV or more lies 1.60 eV higher.", "Some polarisation reaches 1 per μm at 1.03 eV, and at 1.19 eV all of them do, a spread of 0.16 eV. By axis, it is first reached at 1.06 eV along a, 1.03 eV along b and 1.19 eV along c.", "Up to 8 eV, the mean ε₂, smoothed, has peaks of 9.2 at 1.5 eV, 11 at 3.0 eV and 9.3 at 5.2 eV.", "Light of 589 nm lies above the direct gap, so the index there is the real part of a complex one, which we haven't tested and which can change fast with the wavelength. The mean index rises by 0.2106 from 656 to 486 nm, for an Abbe number of 11.9, which doesn't count, since the crystal absorbs at or near those wavelengths.", "Sunlight (AM1.5G) offers 47.5 mA/cm² above the band gap of 1.01 eV, of which a film 500 nm thick on a mirror, with no reflection at its front, absorbs 45.9. With only the radiative loss of a perfect absorber with that gap, a film's efficiency would be 30.5%."]}, "run_times": {"this_property": ["HSE06 single point with band energies (20 atoms, 48 k-points, bands at 5 k-points): 39 s on 32 vCPUs (AMD EPYC).", "r²SCAN single point with independent-particle optics, 2 runs (20 atoms, 84 k-points): 42 s (1 k-point for the optics, 49 empty bands) and 15 min (97 empty bands) on 4 vCPUs (AMD EPYC).", "Together these used 84 vCPU-minutes."]}}